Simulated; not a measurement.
{"material": "amorphous Hf₆₀Al₂₀Zr₂₀ oxide", "family": "amorphous high-κ oxides", "design": {"base": "Hf", "second": "Zr", "second_percent": 20, "third": "Al", "third_percent": 20, "fourth": null, "fourth_percent": 0, "nitrogen": 0}, "nominal_atomic_percent": {"Al": 6.9, "Hf": 20.69, "O": 65.52, "Zr": 6.9}, "method": "The learned potential PET-MAD-S 1.6 cooled 6 melts of about 101 atoms (starting temperature 4000 to 4300 K) at 89 to 280 K/ps, with its pressure corrected to DFT's, to 45% of their starting temperature, and then to 300 K in a few ps. r²SCAN+rVV10 then relaxed each glass's atoms and volume at 0 K. Springs kept the hot anions from pairing. So fast a quench leaves more disorder than a real glass has, and the composition may really crystallise or unmix. VASP then calculated the cells in r²SCAN+rVV10 at one k-point, without spin. A cell counts as relaxed if no force is over 0.15 eV/Å. A learned potential proposes how the ions follow a strain or a field, and directions in which it slides are pinned. That can leave one cell's modulus a fifth too high. The moduli are Voigt's averages, an upper bound. Neighbours are counted within 1.32 times the cation's usual distance to its three nearest anions, and their means are over the cations. The mean bond length averages each kind of bond's median. The formation energy is from the elements' crystals and molecules, whose runs had their own cutoff and k-meshes, with no correction. The electrons' responses are plain r²SCAN's. The spectrum is of independent electrons on a finer mesh, with the empty bands raised by HSE06's shift. Tauc's line is fitted where α is 30,000 to 200,000 per cm, and no gap is given where it ends well below the cells' lowest transitions. The index is at 633 nm, from ε∞ in a finite field, with that spectrum's dispersion.", "check_against_measurements": {"summary": "Against measurements on dense films and bulk glasses of oxides and oxynitrides, this method's mean error, and its root-mean-square error in a change, were: density 1% low and 5% (45 cases); Young's modulus 18% low and 21% (29 cases); index 1% high and 3% (34 cases); dielectric constant κ 3% low and 37% (76 cases); Tauc gap 13% low and 23% (31 cases, and 1 with no value). Over amorphous materials of all sorts, they were 1% high and 2% for 50 bond lengths, and 1% high and 13% for 53 coordination numbers. No formation energy or thermal conductivity was compared.", "properties": {"density": {"bar": "met", "least_change_taken_as_resolved": "12%"}, "Young's modulus": {"bar": "missed, with an error in a change of 21% (23% among films), against a bar of 11% and 64% for predicting no change", "least_change_taken_as_resolved": "26%"}, "refractive index": {"bar": "missed, with an error in a change of 4.1% among films, against a bar of 3.5% and 19% for predicting no change", "least_change_taken_as_resolved": "7%"}, "dielectric constant κ": {"bar": "missed, with an error in a change of 37% (45% among films), against a bar of 15% and 90% for predicting no change", "least_change_taken_as_resolved": "57%"}, "Tauc gap": {"bar": "missed, with an error in a change of 23%, against a bar of 9% and 39% for predicting no change", "least_change_taken_as_resolved": "26%"}, "mean bond length": {"bar": "missed, with an error in a change of 2.7% among films, against a bar of 2% and 22% for predicting no change", "least_change_taken_as_resolved": "4%"}, "mean coordination number": {"bar": "missed, with an error in a change of 13% (15% among films), against a bar of 10% and 69% for predicting no change", "least_change_taken_as_resolved": "17%"}}}, "density_g_per_cm3": {"mean": 7.82, "standard_error": 0.097, "cells": 6}, "youngs_modulus_gpa": {"mean": 154.735, "standard_error": 3.253, "cells": 6}, "refractive_index": {"mean": 2.065, "standard_error": 0.016, "cells": 4}, "static_dielectric_constant": {"mean": 19.154, "standard_error": 1.147, "cells": 4}, "tauc_gap_ev": {"mean": 5.34, "standard_error": 0.05, "cells": 4}, "mean_coordination": {"mean": 6.187, "standard_error": 0.078, "cells": 6}, "mean_bond_length_angstrom": {"mean": 2.072, "standard_error": 0.004, "cells": 6}, "formation_energy_ev_per_atom": {"mean": -3.626, "standard_error": 0.006, "cells": 6}, "reuss_lower_bound_on_youngs_modulus_gpa": 140.917, "neighbours": {"Al": {"O": {"number": 4.833, "median_distance_angstrom": 1.824}}, "Hf": {"O": {"number": 6.512, "median_distance_angstrom": 2.112}}, "O": {"Al": {"number": 0.511, "median_distance_angstrom": 1.824}, "Hf": {"number": 2.05, "median_distance_angstrom": 2.112}, "Zr": {"number": 0.695, "median_distance_angstrom": 2.135}}, "Zr": {"O": {"number": 6.571, "median_distance_angstrom": 2.135}}}, "spectrum": {"note": "Near and below the gap it includes the defect states that so fast a quench leaves.", "photon_energy_ev": [4.3, 4.8, 5.3, 5.8, 6.3, 6.8, 7.3, 7.8, 8.3], "epsilon_2": [0.0, 0.0, 0.042, 0.292, 1.023, 2.165, 3.481, 4.582, 5.0]}, "notes_on_the_results": {"remarks": ["1 of the 6 melts showed Bragg peaks at first, and ended amorphous only when cooled again, faster.", "HSE06's highest filled and lowest empty levels at Γ, which may be a defect's, lie 4.99, 5.16, 5.05, 5.27 eV apart in the cells. It puts the six levels on each side of the gap 1.14 eV further apart, on average, than r²SCAN does.", "Tauc's line is fitted to the cells' mean r²SCAN spectrum of independent electrons, raised by that much, where α is 30,000 to 200,000 cm⁻¹. α first reaches 10,000 cm⁻¹ at 5.55 eV and 100,000 cm⁻¹ at 6.25 eV.", "The cells' own indices are 2.081, 2.054, 2.098, 2.027, and those cells' mean density is 7.784 g/cm³."]}, "run_times": ["melt and quench on the learned potential PET-MAD-S 1.6 (with VASP's single points, to correct its pressure), 6 runs (99 to 104 atoms): 5,259 to 7,650 s each on 4 vCPUs (AMD EPYC).", "r²SCAN+rVV10 relaxation in VASP, 6 runs (99 to 104 atoms): 263 to 561 s each on 16 vCPUs (AMD EPYC, Intel Xeon).", "r²SCAN response to a field in VASP, 4 runs (99 to 104 atoms): 938 to 1,430 s each on 16 vCPUs (AMD EPYC, Intel Xeon).", "r²SCAN+rVV10 force constants in VASP, 4 runs (99 to 104 atoms): 441 to 1,292 s each on 16 vCPUs (AMD EPYC, Intel Xeon).", "r²SCAN+rVV10 elastic constants in VASP, 6 runs (99 to 104 atoms): 775 to 1,375 s each on 16 vCPUs (AMD EPYC, Intel Xeon).", "HSE06 levels in VASP, 4 runs (99 to 104 atoms): 188 to 296 s each on 16 vCPUs (AMD EPYC, Intel Xeon).", "r²SCAN optical spectrum in VASP, 4 runs (99 to 104 atoms): 513 to 1,183 s each on 16 vCPUs (AMD EPYC, Intel Xeon)."]}